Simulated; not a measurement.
{"series": "A molecule breaks one of a surface atom's bonds (the etchant: Cl₂; the proton's relay: none; the surface: α-quartz SiO₂(0001) with 9.7 F per nm²; the site: 1; the atom's end groups at first: F₂; the kind of bond: one to the solid; the earlier steps' gas: HF)", "what_changes": "the number of earlier steps on that atom", "about": "These values are gathered from the members' own records, and the series may have further members that aren't given here. A pair of members is compared in the methods that have both. The methods disagree on it if two put it in opposite orders, each by more than any stated margin, and it's otherwise too close to tell if one is within that margin. Signs are counted likewise. A percentage is null where the mean size is within the margin. Agreement between methods doesn't show that they're right.", "quantities": [{"quantity": "the barrier from the lowest earlier minimum on the surface to the saddle, in eV", "methods_and_checks": ["Plane-wave PAW DFT on slabs in the DFT code, with no zero-point terms. A learned potential proposed the structures, r²SCAN+rVV10 converged them, and any other method is a single point on those. Where 17 saddles from the same search were set against experiments, mostly for small molecules on silicon and metals, r²SCAN+rVV10's energy from the gas was off by 0.38 eV on average (70% of their mean size), and too low in 16. Against seven measured activation energies of eliminations from silanes, halodisilanes and germanes in the gas, r²SCAN+rVV10 with zero-point terms was off by 0.18 eV on average (8%), and missed our mark on the changes between like reactions (0.28 eV off, or about 100% of their mean size). On those molecules ωB97M-V (7%) and CCSD(T) (5%) met our marks. The highest step of one atom's removal didn't predict the measured activation energies of eight whole etches of Si and SiO₂, and missed our mark. Three of those, all by halogens or their atoms, had a stage for which no path to a stable product was found, and the other five were off by 0.8 eV on average (about 80%). RPBE has no dispersion term, so can put a state that dispersion binds, as it does a large adsorbed molecule, far too high. The methods' agreement is therefore also counted without it. A value “on a cluster” is a hybrid's on the slab, corrected to the named method on a cluster that is cut from it, and so isn't independent of that hybrid's."], "members": [{"member": "0, (*O)₂SiF₂, bond to *O (a back bond)", "note": "Its own record lists a doubt.", "r²SCAN+rVV10": 2.69, "CCSD(T) on a cluster": 3.28, "HSE06-D3(BJ)": 2.97, "rev-vdW-DF2": 2.5, "RPBE": 2.75, "ωB97M-V": 3.28}, {"member": "1, (*O)SiF₃, bond to *O (a back bond)", "note": "Its own record lists a doubt.", "r²SCAN+rVV10": 2.77, "CCSD(T) on a cluster": 3.28, "HSE06-D3(BJ)": 3.07, "rev-vdW-DF2": 2.54, "RPBE": 2.76, "ωB97M-V": 3.33}], "agreement": {"margin": 0.03, "all methods but CCSD(T) on a cluster and RPBE": {"on_each_member's_sign": {"agree": 2, "disagree": 0}, "on_each_pair's_order": {"agree": 1, "disagree": 0}}, "all methods": {"on_each_member's_sign": {"agree": 2, "disagree": 0}, "on_each_pair's_order": {"agree": 0, "disagree": 0, "too_close_to_tell": 1}}, "HSE06-D3(BJ) against r²SCAN+rVV10": {"on_each_member's_sign": {"agree": 2, "disagree": 0}, "on_each_pair's_order": {"agree": 1, "disagree": 0}, "mean_difference": 0.29, "mean_absolute_difference_as_percent_of_the_mean_size": 10.6, "mean_absolute_difference_in_changes_between_members_as_percent_of_their_mean_size": 25.0}, "rev-vdW-DF2 against r²SCAN+rVV10": {"on_each_member's_sign": {"agree": 2, "disagree": 0}, "on_each_pair's_order": {"agree": 1, "disagree": 0}, "mean_difference": -0.21, "mean_absolute_difference_as_percent_of_the_mean_size": 7.7, "mean_absolute_difference_in_changes_between_members_as_percent_of_their_mean_size": 50.0}, "ωB97M-V against r²SCAN+rVV10": {"on_each_member's_sign": {"agree": 2, "disagree": 0}, "on_each_pair's_order": {"agree": 1, "disagree": 0}, "mean_difference": 0.575, "mean_absolute_difference_as_percent_of_the_mean_size": 21.1, "mean_absolute_difference_in_changes_between_members_as_percent_of_their_mean_size": 37.5}, "CCSD(T) on a cluster against r²SCAN+rVV10": {"on_each_member's_sign": {"agree": 2, "disagree": 0}, "on_each_pair's_order": {"agree": 0, "disagree": 0, "too_close_to_tell": 1}, "mean_difference": 0.55, "mean_absolute_difference_as_percent_of_the_mean_size": 20.1, "mean_absolute_difference_in_changes_between_members_as_percent_of_their_mean_size": 100.0}, "RPBE against r²SCAN+rVV10": {"on_each_member's_sign": {"agree": 2, "disagree": 0}, "on_each_pair's_order": {"agree": 0, "disagree": 0, "too_close_to_tell": 1}, "mean_difference": 0.025, "mean_absolute_difference_as_percent_of_the_mean_size": 1.3, "mean_absolute_difference_in_changes_between_members_as_percent_of_their_mean_size": 87.5}}}, {"quantity": "the largest rise on the whole way from the reactants to the products, any desorption included, in eV", "methods_and_checks": ["Plane-wave PAW DFT on slabs in the DFT code, with no zero-point terms. A learned potential proposed the structures, r²SCAN+rVV10 converged them, and any other method is a single point on those. Where 17 saddles from the same search were set against experiments, mostly for small molecules on silicon and metals, r²SCAN+rVV10's energy from the gas was off by 0.38 eV on average (70% of their mean size), and too low in 16. Against seven measured activation energies of eliminations from silanes, halodisilanes and germanes in the gas, r²SCAN+rVV10 with zero-point terms was off by 0.18 eV on average (8%), and missed our mark on the changes between like reactions (0.28 eV off, or about 100% of their mean size). On those molecules ωB97M-V (7%) and CCSD(T) (5%) met our marks. The highest step of one atom's removal didn't predict the measured activation energies of eight whole etches of Si and SiO₂, and missed our mark. Three of those, all by halogens or their atoms, had a stage for which no path to a stable product was found, and the other five were off by 0.8 eV on average (about 80%). RPBE has no dispersion term, so can put a state that dispersion binds, as it does a large adsorbed molecule, far too high. The methods' agreement is therefore also counted without it. A value “on a cluster” is a hybrid's on the slab, corrected to the named method on a cluster that is cut from it, and so isn't independent of that hybrid's."], "members": [{"member": "0, (*O)₂SiF₂, bond to *O (a back bond)", "note": "Its own record lists a doubt.", "r²SCAN+rVV10": 2.69, "CCSD(T) on a cluster": 3.28, "HSE06-D3(BJ)": 2.97, "rev-vdW-DF2": 2.5, "RPBE": 2.89, "ωB97M-V": 3.28}, {"member": "1, (*O)SiF₃, bond to *O (a back bond)", "note": "Its own record lists a doubt.", "r²SCAN+rVV10": 2.77, "CCSD(T) on a cluster": 3.28, "HSE06-D3(BJ)": 3.07, "rev-vdW-DF2": 2.54, "RPBE": 2.89, "ωB97M-V": 3.33}], "agreement": {"margin": 0.03, "all methods but CCSD(T) on a cluster and RPBE": {"on_each_member's_sign": {"agree": 2, "disagree": 0}, "on_each_pair's_order": {"agree": 1, "disagree": 0}}, "all methods": {"on_each_member's_sign": {"agree": 2, "disagree": 0}, "on_each_pair's_order": {"agree": 0, "disagree": 0, "too_close_to_tell": 1}}, "HSE06-D3(BJ) against r²SCAN+rVV10": {"on_each_member's_sign": {"agree": 2, "disagree": 0}, "on_each_pair's_order": {"agree": 1, "disagree": 0}, "mean_difference": 0.29, "mean_absolute_difference_as_percent_of_the_mean_size": 10.6, "mean_absolute_difference_in_changes_between_members_as_percent_of_their_mean_size": 25.0}, "rev-vdW-DF2 against r²SCAN+rVV10": {"on_each_member's_sign": {"agree": 2, "disagree": 0}, "on_each_pair's_order": {"agree": 1, "disagree": 0}, "mean_difference": -0.21, "mean_absolute_difference_as_percent_of_the_mean_size": 7.7, "mean_absolute_difference_in_changes_between_members_as_percent_of_their_mean_size": 50.0}, "ωB97M-V against r²SCAN+rVV10": {"on_each_member's_sign": {"agree": 2, "disagree": 0}, "on_each_pair's_order": {"agree": 1, "disagree": 0}, "mean_difference": 0.575, "mean_absolute_difference_as_percent_of_the_mean_size": 21.1, "mean_absolute_difference_in_changes_between_members_as_percent_of_their_mean_size": 37.5}, "CCSD(T) on a cluster against r²SCAN+rVV10": {"on_each_member's_sign": {"agree": 2, "disagree": 0}, "on_each_pair's_order": {"agree": 0, "disagree": 0, "too_close_to_tell": 1}, "mean_difference": 0.55, "mean_absolute_difference_as_percent_of_the_mean_size": 20.1, "mean_absolute_difference_in_changes_between_members_as_percent_of_their_mean_size": 100.0}, "RPBE against r²SCAN+rVV10": {"on_each_member's_sign": {"agree": 2, "disagree": 0}, "on_each_pair's_order": {"agree": 0, "disagree": 0, "too_close_to_tell": 1}, "mean_difference": 0.16, "mean_absolute_difference_as_percent_of_the_mean_size": 5.9, "mean_absolute_difference_in_changes_between_members_as_percent_of_their_mean_size": 100.0}}}, {"quantity": "the saddle's energy from the gas, in eV", "methods_and_checks": ["Plane-wave PAW DFT on slabs in the DFT code, with no zero-point terms. A learned potential proposed the structures, r²SCAN+rVV10 converged them, and any other method is a single point on those. Where 17 saddles from the same search were set against experiments, mostly for small molecules on silicon and metals, r²SCAN+rVV10's energy from the gas was off by 0.38 eV on average (70% of their mean size), and too low in 16. Against seven measured activation energies of eliminations from silanes, halodisilanes and germanes in the gas, r²SCAN+rVV10 with zero-point terms was off by 0.18 eV on average (8%), and missed our mark on the changes between like reactions (0.28 eV off, or about 100% of their mean size). On those molecules ωB97M-V (7%) and CCSD(T) (5%) met our marks. The highest step of one atom's removal didn't predict the measured activation energies of eight whole etches of Si and SiO₂, and missed our mark. Three of those, all by halogens or their atoms, had a stage for which no path to a stable product was found, and the other five were off by 0.8 eV on average (about 80%). RPBE has no dispersion term, so can put a state that dispersion binds, as it does a large adsorbed molecule, far too high. The methods' agreement is therefore also counted without it. A value “on a cluster” is a hybrid's on the slab, corrected to the named method on a cluster that is cut from it, and so isn't independent of that hybrid's."], "members": [{"member": "0, (*O)₂SiF₂, bond to *O (a back bond)", "note": "Its own record lists a doubt.", "r²SCAN+rVV10": 2.47, "CCSD(T) on a cluster": 3.09, "HSE06-D3(BJ)": 2.77, "rev-vdW-DF2": 2.34, "RPBE": 2.89, "ωB97M-V": 3.08}, {"member": "1, (*O)SiF₃, bond to *O (a back bond)", "note": "Its own record lists a doubt.", "r²SCAN+rVV10": 2.52, "CCSD(T) on a cluster": 3.05, "HSE06-D3(BJ)": 2.84, "rev-vdW-DF2": 2.36, "RPBE": 2.89, "ωB97M-V": 3.1}], "agreement": {"margin": 0.03, "all methods but CCSD(T) on a cluster and RPBE": {"on_each_member's_sign": {"agree": 2, "disagree": 0}, "on_each_pair's_order": {"agree": 0, "disagree": 0, "too_close_to_tell": 1}}, "all methods": {"on_each_member's_sign": {"agree": 2, "disagree": 0}, "on_each_pair's_order": {"agree": 0, "disagree": 1}}, "HSE06-D3(BJ) against r²SCAN+rVV10": {"on_each_member's_sign": {"agree": 2, "disagree": 0}, "on_each_pair's_order": {"agree": 1, "disagree": 0}, "mean_difference": 0.31, "mean_absolute_difference_as_percent_of_the_mean_size": 12.4, "mean_absolute_difference_in_changes_between_members_as_percent_of_their_mean_size": 40.0}, "rev-vdW-DF2 against r²SCAN+rVV10": {"on_each_member's_sign": {"agree": 2, "disagree": 0}, "on_each_pair's_order": {"agree": 0, "disagree": 0, "too_close_to_tell": 1}, "mean_difference": -0.145, "mean_absolute_difference_as_percent_of_the_mean_size": 5.8, "mean_absolute_difference_in_changes_between_members_as_percent_of_their_mean_size": 60.0}, "ωB97M-V against r²SCAN+rVV10": {"on_each_member's_sign": {"agree": 2, "disagree": 0}, "on_each_pair's_order": {"agree": 0, "disagree": 0, "too_close_to_tell": 1}, "mean_difference": 0.595, "mean_absolute_difference_as_percent_of_the_mean_size": 23.8, "mean_absolute_difference_in_changes_between_members_as_percent_of_their_mean_size": 60.0}, "CCSD(T) on a cluster against r²SCAN+rVV10": {"on_each_member's_sign": {"agree": 2, "disagree": 0}, "on_each_pair's_order": {"agree": 0, "disagree": 1}, "mean_difference": 0.575, "mean_absolute_difference_as_percent_of_the_mean_size": 23.0, "mean_absolute_difference_in_changes_between_members_as_percent_of_their_mean_size": 180.0}, "RPBE against r²SCAN+rVV10": {"on_each_member's_sign": {"agree": 2, "disagree": 0}, "on_each_pair's_order": {"agree": 0, "disagree": 0, "too_close_to_tell": 1}, "mean_difference": 0.395, "mean_absolute_difference_as_percent_of_the_mean_size": 15.8, "mean_absolute_difference_in_changes_between_members_as_percent_of_their_mean_size": 100.0}}}, {"quantity": "the adsorption energy, in eV", "methods_and_checks": ["Plane-wave PAW DFT on slabs in the DFT code, with no zero-point terms. A learned potential proposed the structures, r²SCAN+rVV10 converged them, and any other method is a single point on those. Where 17 saddles from the same search were set against experiments, mostly for small molecules on silicon and metals, r²SCAN+rVV10's energy from the gas was off by 0.38 eV on average (70% of their mean size), and too low in 16. Against seven measured activation energies of eliminations from silanes, halodisilanes and germanes in the gas, r²SCAN+rVV10 with zero-point terms was off by 0.18 eV on average (8%), and missed our mark on the changes between like reactions (0.28 eV off, or about 100% of their mean size). On those molecules ωB97M-V (7%) and CCSD(T) (5%) met our marks. The highest step of one atom's removal didn't predict the measured activation energies of eight whole etches of Si and SiO₂, and missed our mark. Three of those, all by halogens or their atoms, had a stage for which no path to a stable product was found, and the other five were off by 0.8 eV on average (about 80%). RPBE has no dispersion term, so can put a state that dispersion binds, as it does a large adsorbed molecule, far too high. The methods' agreement is therefore also counted without it. A value “on a cluster” is a hybrid's on the slab, corrected to the named method on a cluster that is cut from it, and so isn't independent of that hybrid's."], "members": [{"member": "0, (*O)₂SiF₂, bond to *O (a back bond)", "note": "Its own record lists a doubt.", "r²SCAN+rVV10": -0.22, "CCSD(T) on a cluster": -0.19, "HSE06-D3(BJ)": -0.19, "rev-vdW-DF2": -0.16, "RPBE": 0.14, "ωB97M-V": -0.2}, {"member": "1, (*O)SiF₃, bond to *O (a back bond)", "note": "Its own record lists a doubt.", "r²SCAN+rVV10": -0.24, "CCSD(T) on a cluster": -0.23, "HSE06-D3(BJ)": -0.22, "rev-vdW-DF2": -0.18, "RPBE": 0.13, "ωB97M-V": -0.23}], "agreement": {"margin": 0.03, "all methods but CCSD(T) on a cluster and RPBE": {"on_each_member's_sign": {"agree": 2, "disagree": 0}, "on_each_pair's_order": {"agree": 0, "disagree": 0, "too_close_to_tell": 1}}, "all methods": {"on_each_member's_sign": {"agree": 0, "disagree": 2}, "on_each_pair's_order": {"agree": 0, "disagree": 0, "too_close_to_tell": 1}}, "HSE06-D3(BJ) against r²SCAN+rVV10": {"on_each_member's_sign": {"agree": 2, "disagree": 0}, "on_each_pair's_order": {"agree": 0, "disagree": 0, "too_close_to_tell": 1}, "mean_difference": 0.025, "mean_absolute_difference_as_percent_of_the_mean_size": 10.9, "mean_absolute_difference_in_changes_between_members_as_percent_of_their_mean_size": null}, "rev-vdW-DF2 against r²SCAN+rVV10": {"on_each_member's_sign": {"agree": 2, "disagree": 0}, "on_each_pair's_order": {"agree": 0, "disagree": 0, "too_close_to_tell": 1}, "mean_difference": 0.06, "mean_absolute_difference_as_percent_of_the_mean_size": 26.1, "mean_absolute_difference_in_changes_between_members_as_percent_of_their_mean_size": null}, "ωB97M-V against r²SCAN+rVV10": {"on_each_member's_sign": {"agree": 2, "disagree": 0}, "on_each_pair's_order": {"agree": 0, "disagree": 0, "too_close_to_tell": 1}, "mean_difference": 0.015, "mean_absolute_difference_as_percent_of_the_mean_size": 6.5, "mean_absolute_difference_in_changes_between_members_as_percent_of_their_mean_size": null}, "CCSD(T) on a cluster against r²SCAN+rVV10": {"on_each_member's_sign": {"agree": 2, "disagree": 0}, "on_each_pair's_order": {"agree": 0, "disagree": 0, "too_close_to_tell": 1}, "mean_difference": 0.02, "mean_absolute_difference_as_percent_of_the_mean_size": 8.7, "mean_absolute_difference_in_changes_between_members_as_percent_of_their_mean_size": null}, "RPBE against r²SCAN+rVV10": {"on_each_member's_sign": {"agree": 0, "disagree": 2}, "on_each_pair's_order": {"agree": 0, "disagree": 0, "too_close_to_tell": 1}, "mean_difference": 0.365, "mean_absolute_difference_as_percent_of_the_mean_size": 158.7, "mean_absolute_difference_in_changes_between_members_as_percent_of_their_mean_size": null}}}, {"quantity": "the reaction energy, in eV", "methods_and_checks": ["Plane-wave PAW DFT on slabs in the DFT code, with no zero-point terms. A learned potential proposed the structures, r²SCAN+rVV10 converged them, and any other method is a single point on those. Where 17 saddles from the same search were set against experiments, mostly for small molecules on silicon and metals, r²SCAN+rVV10's energy from the gas was off by 0.38 eV on average (70% of their mean size), and too low in 16. Against seven measured activation energies of eliminations from silanes, halodisilanes and germanes in the gas, r²SCAN+rVV10 with zero-point terms was off by 0.18 eV on average (8%), and missed our mark on the changes between like reactions (0.28 eV off, or about 100% of their mean size). On those molecules ωB97M-V (7%) and CCSD(T) (5%) met our marks. The highest step of one atom's removal didn't predict the measured activation energies of eight whole etches of Si and SiO₂, and missed our mark. Three of those, all by halogens or their atoms, had a stage for which no path to a stable product was found, and the other five were off by 0.8 eV on average (about 80%). RPBE has no dispersion term, so can put a state that dispersion binds, as it does a large adsorbed molecule, far too high. The methods' agreement is therefore also counted without it. A value “on a cluster” is a hybrid's on the slab, corrected to the named method on a cluster that is cut from it, and so isn't independent of that hybrid's."], "members": [{"member": "0, (*O)₂SiF₂, bond to *O (a back bond)", "note": "Its own record lists a doubt. It's to the lowest product found. The path's own is +1.80 eV in r²SCAN+rVV10. r²SCAN+rVV10 chose that product, and in RPBE the record's other one is lower.", "r²SCAN+rVV10": 1.72, "CCSD(T) on a cluster": 1.85, "HSE06-D3(BJ)": 1.89, "rev-vdW-DF2": 1.85, "RPBE": 2.71, "ωB97M-V": 1.75}, {"member": "1, (*O)SiF₃, bond to *O (a back bond)", "note": "Its own record lists a doubt.", "r²SCAN+rVV10": 1.51, "CCSD(T) on a cluster": 1.58, "HSE06-D3(BJ)": 1.5, "rev-vdW-DF2": 1.33, "RPBE": 1.02, "ωB97M-V": 1.51}], "agreement": {"margin": 0.03, "all methods but CCSD(T) on a cluster and RPBE": {"on_each_member's_sign": {"agree": 2, "disagree": 0}, "on_each_pair's_order": {"agree": 1, "disagree": 0}}, "all methods": {"on_each_member's_sign": {"agree": 2, "disagree": 0}, "on_each_pair's_order": {"agree": 1, "disagree": 0}}, "HSE06-D3(BJ) against r²SCAN+rVV10": {"on_each_member's_sign": {"agree": 2, "disagree": 0}, "on_each_pair's_order": {"agree": 1, "disagree": 0}, "mean_difference": 0.08, "mean_absolute_difference_as_percent_of_the_mean_size": 5.6, "mean_absolute_difference_in_changes_between_members_as_percent_of_their_mean_size": 85.7}, "rev-vdW-DF2 against r²SCAN+rVV10": {"on_each_member's_sign": {"agree": 2, "disagree": 0}, "on_each_pair's_order": {"agree": 1, "disagree": 0}, "mean_difference": -0.025, "mean_absolute_difference_as_percent_of_the_mean_size": 9.6, "mean_absolute_difference_in_changes_between_members_as_percent_of_their_mean_size": 147.6}, "ωB97M-V against r²SCAN+rVV10": {"on_each_member's_sign": {"agree": 2, "disagree": 0}, "on_each_pair's_order": {"agree": 1, "disagree": 0}, "mean_difference": 0.015, "mean_absolute_difference_as_percent_of_the_mean_size": 0.9, "mean_absolute_difference_in_changes_between_members_as_percent_of_their_mean_size": 14.3}, "CCSD(T) on a cluster against r²SCAN+rVV10": {"on_each_member's_sign": {"agree": 2, "disagree": 0}, "on_each_pair's_order": {"agree": 1, "disagree": 0}, "mean_difference": 0.1, "mean_absolute_difference_as_percent_of_the_mean_size": 6.2, "mean_absolute_difference_in_changes_between_members_as_percent_of_their_mean_size": 28.6}, "RPBE against r²SCAN+rVV10": {"on_each_member's_sign": {"agree": 2, "disagree": 0}, "on_each_pair's_order": {"agree": 1, "disagree": 0}, "mean_difference": 0.25, "mean_absolute_difference_as_percent_of_the_mean_size": 45.8, "mean_absolute_difference_in_changes_between_members_as_percent_of_their_mean_size": 704.8}}}]}